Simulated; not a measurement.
{"formula": "ZnMnHfS4", "space_group": "Imma", "property": "surface energy and work function", "of": {"face": "(0 0 1)", "terminations": ["half a plane of Zn, with 2 S at 1.03 Å beneath it as cut", "half a plane of Zn, with Hf2S4 at 1.49 Å beneath it as cut"]}, "method": {"name": "r²SCAN on a slab", "program": "dft", "known_error": "In our r²SCAN tests on four faces of Fe and Ni, work functions were 0.25 to 1.0 eV too low, and Fe's mean surface energy matched measurement; other magnets' are untested."}, "notes": ["The slab was started in the crystal's magnetic order, and no other was tried at the face.", "The surface stress is rough: in our test on one face of a metal, it went from 0.8 to 1.9 N/m with the mesh and the thickness.", "The moments are sizes, for each element's outermost atoms, however deep those lie. Each is within a sphere whose radius is about 0.4 of its atom's shortest bond, so a change in that bond at the face changes the value by that alone.", "The cut leaves half of one plane on each side, and a face that ends in a whole plane can have very different values.", "The slab's two sides differ, so its energy and stress are their means, and any pair of numbers is in the order of the terminations.", "The slab is bare and stoichiometric. A learned potential (PET-OMat) chose its cut and starting positions, from which r²SCAN relaxed it, with its middle held. A reconstruction may have been missed, and no other thickness was tried.", "The values leave out spin–orbit coupling.", "The remaining notes are on the crystal's structure and ground state.", "r²SCAN can give a metal moments that are too large, or that the real one lacks, and can choose the wrong order."], "caution": "Some of these results are doubtful; see the notes after them.", "values": {"mean_surface_energy_J_per_m2": 0.71, "work_function_eV": null, "mean_tensile_surface_stress_averaged_over_directions_N_per_m": 1.2, "outer_atoms_move_out_from_slab_middle_A": [{"Zn": -1.14}, {"Zn": 1.29}], "moment_within_spheres_of_topmost_atoms_μB": [{"Mn": {"least": 3.64, "greatest": 4.21}}, {"Mn": 4.29}], "their_moment_within_spheres_in_the_crystal_μB": [{"Mn": 4.28}, {"Mn": 4.28}]}, "structure": {"cell": {"a": 7.293, "b": 7.392, "c": 10.516}, "sites": [["Zn", "4e", 0, 0.25, 0.6421], ["Mn", "4c", 0.25, 0.25, 0.25], ["Hf", "4a", 0, 0, 0], ["S", "8h", 0, 0.0134, 0.2403], ["S", "8i", 0.2425, 0.25, 0.9998]], "relaxed_in": "r²SCAN", "starting_structure": "a calculated one from the Alexandria database", "slab": {"atoms": 56, "thickness_A": 10.5, "surface_cell": {"a": 7.39, "b": 14.59, "gamma": 90.0}}}, "ground_state": {"method": "r²SCAN", "program": "dft", "energy_above_hull_meV_per_atom": 51, "magnetic_order": "antiferromagnetic"}, "notes_on_the_results": {"notes": ["The crystal has next to no gap, but the slab has one of 0.47 eV, and its Fermi level is taken at the middle of that. So its levels are unreliable, and aren't given as values.", "Relaxing moves Zn atoms by up to 1.3 Å, so the values are of a face that has rearranged, and may no longer end as it was cut.", "The cut breaks 3.7 Hf–S (2.53 Å), 3.7 Mn–S (2.63 Å) and 3.7 Zn–S (2.31 to 2.40 Å) bonds per nm², for the two new faces together.", "Another cut of this face gives 0.61 J/m², as the mean of its two sides.", "The remaining notes are on the crystal's structure and ground state.", "The ground state's bands, in r²SCAN, touch or overlap only slightly, and that functional can close a real gap."]}, "run_times": {"this_property": ["The learned potential PET-OMat, first guess at the structure, which DFT may not use (28 atoms): 8 s on 4 vCPUs (AMD EPYC).", "The learned potential PET-OMat, screening and relaxations of candidate slabs, 4 runs: from 95 s (at most 96 atoms, 1 face) to 3.1 min (at most 127 atoms, 4 faces) on 16 vCPUs, summing to 9.6 min.", "r²SCAN relaxation in a fixed cell, 4 runs (spin-polarised, cell with vacuum): from 3.8 min (28 atoms, 25 k-points, 5 steps) to 11 min (56 atoms, 15 k-points, 7 steps) on 16 vCPUs (Intel Xeon), summing to 25 min.", "r²SCAN single point, 8 runs (spin-polarised): from 85 s (28 atoms, 448 k-points) to 10 min (56 atoms, 40 k-points, cell with vacuum) on 16 vCPUs, summing to 40 min.", "r²SCAN single point with band energies, 2 runs (56 atoms, bands at 14 k-points, spin-polarised, cell with vacuum): 8.3 min (40 k-points) and 18 min (32 k-points) on 16 vCPUs (Intel Xeon).", "Together these used 27 vCPU-hours.", "These runs were for 4 cuts of its faces together."]}}